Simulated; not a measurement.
{"formula": "YMg3Au2", "space_group": "Pmc2_1", "property": "relaxed structure and formation energy", "method": {"name": "r²SCAN", "program": "our DFT code", "known_error": "On alloys and other crystals with few anions or none in our tests, it missed measured formation enthalpies by 0.05 eV per atom and volumes by 1.5% on average. Its competing phases and elements may have used any of our builds. Put on one zero, their energies agreed within 0.13 meV per atom in nine of ten, but about one magnetic run in fifty ended in another state."}, "notes": ["A learned potential took the relaxation's first steps, and DFT finished it. No distortion of lower symmetry was looked for, except any that an order of spins or orbitals brings, so the crystal may be unstable against one.", "The values with spin–orbit coupling rest on a further run, with no atom moved. All the others leave it out. In our tests on six compounds, our DFT code and VASP differed by 0.01 eV per atom on average in the coupling's effect on the formation energy.", "The hull is built from a list of measured and predicted phases of these elements, in the same method. Most of those were relaxed by a learned potential and then loosely by DFT, which in a few left the potential's cell as it was.", "In our tests the cohesive energies of 22 transition metals missed by 0.4 eV per atom on average, and a compound carries its elements' errors in proportion.", "The states at the Fermi level are averaged over about 0.1 eV.", "A label such as Mg1 counts that element's sites, in the structure's order.", "The formation energy is relative to hcp Y (ferromagnetic in r²SCAN, unlike the real metal; the moments lower that metal by about 40 meV per Y atom), hcp Mg and fcc Au.", "Our list of phases has no other structure of this formula, so none was compared."], "values": {"formation_energy_eV_per_atom": -0.622, "energy_above_hull_meV_per_atom": 3, "cohesive_energy_eV_per_atom": 3.31, "band_gap_eV": 0.0, "states_at_fermi_level_per_eV_per_atom": 0.46, "unenhanced_sommerfeld_coefficient_mJ_per_K2_per_mol_of_atoms": 1.08, "density_g_per_cm3": 7.23, "volume_Å3_per_atom": 21.29, "magnetic_order": "none", "formation_energy_with_spin_orbit_eV_per_atom": -0.645, "band_gap_with_spin_orbit_eV": 0.0, "states_at_fermi_level_with_spin_orbit_per_eV_per_atom": 0.45, "dimensions_of_bonding": 3, "is_polar": true, "nearest_neighbours_Å": {"Mg–Au": 2.68, "Y–Au": 2.97}, "neighbours": {"Y": "5 Au (2 at 2.97, 1 at 2.99 and 2 at 3.13 Å) and 8 Mg at 3.33 to 3.57 Å", "Mg1": "4 Au (1 at 2.68, 1 at 2.77 and 2 at 2.79 Å), 6 Mg (2 at 3.09, 2 at 3.27 and 2 at 3.30 Å) and 2 Y at 3.41 and 3.48 Å [distorted cuboctahedron]", "Mg2": "4 Au (2 at 2.71, 1 at 2.79 and 1 at 2.84 Å), 4 Mg (2 at 3.09, 1 at 3.30 and 1 at 3.35 Å) and 4 Y (2 at 3.33 and 2 at 3.41 Å) [distorted cuboctahedron]", "Mg3": "5 Au (3 at 2.99 and 2 at 3.10 Å), 6 Mg (2 at 3.27, 3 at 3.30 and 1 at 3.35 Å) and 2 Y at 3.57 Å", "Au1": "8 Mg at 2.68 to 3.10 Å and 1 Y at 2.99 Å", "Au2": "5 Mg (3 at 2.79, 1 at 2.84 and 1 at 2.99 Å) and 4 Y (2 at 2.97 and 2 at 3.13 Å)"}, "shortest_distances_of_other_pairs_Å": {"Y–Y": 3.83}, "lowest_mixture_of_other_formulas": [{"formula": "YMgAu", "space_group": "P-62m", "share_of_atoms": 0.5, "formation_energy_eV_per_atom": -0.738, "structure_is_from": "the Materials Project"}, {"formula": "Mg2Au", "space_group": "Pnma", "share_of_atoms": 0.5, "formation_energy_eV_per_atom": -0.512}], "energy_above_that_mixture_meV_per_atom": 3}, "structure": {"cell": {"a": 4.245, "b": 8.43, "c": 7.138}, "sites": [["Y", "2a", 0, 0.0831, 0], ["Mg", "2a", 0, 0.3189, 0.3886], ["Mg", "2b", 0.5, 0.1998, 0.669], ["Mg", "2b", 0.5, 0.4198, 0.0605], ["Au", "2a", 0, 0.3799, 0.7695], ["Au", "2b", 0.5, 0.1217, 0.2884]], "relaxed_in": "r²SCAN", "before_relaxation": {"source": "a calculated one from the Alexandria database", "space_group": "Pmc2_1", "cell": {"a": 4.306, "b": 8.452, "c": 7.169}, "sites": [["Y", "2a", 0, 0.0817, 0], ["Mg", "2a", 0, 0.3174, 0.3881], ["Mg", "2b", 0.5, 0.1988, 0.6701], ["Mg", "2b", 0.5, 0.419, 0.0601], ["Au", "2a", 0, 0.3796, 0.7702], ["Au", "2b", 0.5, 0.1232, 0.2879]]}}, "notes_on_the_results": {"notes": ["The relaxed crystal is itself among the listed phases, one from Alexandria.", "No lower state came from starting with parallel or opposed spins."]}, "run_times": {"relaxation_and_ground_state": ["The learned potential PET-MAD, first guess at the structure, which DFT may not use (12 atoms): 25 s on 4 vCPUs (Intel Xeon).", "Our DFT code, r²SCAN single point, 13 runs: from 13 s (12 atoms, 144 k-points, light settings) to 74 s (24 atoms, 72 k-points, spin-polarised, light settings) on 4 vCPUs, summing to 9.5 min.", "Our DFT code, r²SCAN relaxation (12 atoms, 168 k-points, 4 steps): 88 s on 4 vCPUs (Intel Xeon Platinum 8375C).", "Our DFT code, r²SCAN single point with band energies (12 atoms, 168 k-points, bands at 186 k-points): 54 s on 4 vCPUs (Intel Xeon 6975P-C).", "Our DFT code, r²SCAN single point with density of states (12 atoms, 72 k-points, 576-point k-mesh for the density of states): 69 s on 4 vCPUs (Intel Xeon Platinum 8175M).", "Our DFT code, r²SCAN+SOC single point with density of states (12 atoms, 72 k-points, 576-point k-mesh for the density of states): 2.5 min on 4 vCPUs (Intel Xeon 6975P-C).", "Together these used 64 vCPU-minutes."]}}